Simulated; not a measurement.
{"formula": "Mg3IrGa", "space_group": "Pmmn", "property": "relaxed structure and formation energy", "method": {"name": "r²SCAN", "program": "dft", "known_error": "On alloys and other crystals with few anions or none in our tests, it missed measured formation enthalpies by 0.05 eV per atom and volumes by 1.5% on average. Its competing phases and elements may have used any of our builds. Put on one zero, their energies agreed within 0.13 meV per atom in nine of ten, but about one magnetic run in fifty ended in another state."}, "notes": ["A learned potential took the relaxation's first steps, and DFT finished it. No distortion of lower symmetry was looked for, except any that an order of spins or orbitals brings, so the crystal may be unstable against one.", "The values with spin–orbit coupling rest on a further run, with no atom moved. All the others leave it out.", "The hull is built from a list of measured and predicted phases of these elements, in the same method. Most of those were relaxed by a learned potential and then loosely by DFT, which in a few left the potential's cell as it was.", "In our tests the cohesive energies of 22 transition metals missed by 0.4 eV per atom on average, and a compound carries its elements' errors in proportion.", "The states at the Fermi level are averaged over about 0.1 eV.", "A label such as Mg1 counts that element's sites, in the structure's order.", "The formation energy is relative to hcp Mg, fcc Ir and α-Ga.", "Our list of phases has no other structure of this formula, so none was compared."], "structure": {"origin_choice": 2, "cell": {"a": 4.48, "b": 7.923, "c": 5.209}, "sites": [["Mg", "2a", 0.25, 0.25, 0.2372], ["Mg", "4e", 0.25, 0.0592, 0.7047], ["Ir", "2b", 0.25, 0.75, 0.5083], ["Ga", "2b", 0.25, 0.75, 0.0335]], "relaxed_in": "r²SCAN", "before_relaxation": {"source": "a calculated one from the Alexandria database", "space_group": "Pmmn", "origin_choice": 2, "cell": {"a": 4.511, "b": 8.015, "c": 5.247}, "sites": [["Mg", "2a", 0.25, 0.25, 0.2363], ["Mg", "4e", 0.25, 0.0585, 0.7049], ["Ir", "2b", 0.25, 0.75, 0.5088], ["Ga", "2b", 0.25, 0.75, 0.0343]]}}, "values": {"formation_energy_eV_per_atom": -0.325, "energy_above_hull_meV_per_atom": 85, "cohesive_energy_eV_per_atom": 3.34, "band_gap_eV": 0.0, "states_at_fermi_level_per_eV_per_atom": 0.45, "unenhanced_sommerfeld_coefficient_mJ_per_K2_per_mol_of_atoms": 1.05, "density_g_per_cm3": 6.02, "volume_Å3_per_atom": 18.49, "magnetic_order": "none", "formation_energy_with_spin_orbit_eV_per_atom": -0.315, "band_gap_with_spin_orbit_eV": 0.0, "states_at_fermi_level_with_spin_orbit_per_eV_per_atom": 0.45, "dimensions_of_bonding": 3, "is_polar": false, "nearest_neighbours_Å": {"Ir–Ga": 2.47, "Mg–Ir": 2.6}, "neighbours": {"Mg1": "2 Ir at 2.60 Å, 2 Ga at 2.65 Å and 8 Mg (2 at 2.87, 2 at 3.16 and 4 at 3.33 Å)", "Mg2": "3 Ir (1 at 2.65 and 2 at 2.92 Å), 7 Mg at 2.87 to 3.33 Å and 3 Ga (1 at 2.99 and 2 at 3.03 Å)", "Ir": "2 Ga at 2.47 and 2.74 Å and 8 Mg (2 at 2.60, 2 at 2.65 and 4 at 2.92 Å)", "Ga": "2 Ir at 2.47 and 2.74 Å and 8 Mg (2 at 2.65, 2 at 2.99 and 4 at 3.03 Å)"}, "lowest_mixture_of_other_formulas": [{"formula": "Mg2IrGa", "space_group": "P6_3/mmc", "share_of_atoms": 0.682, "formation_energy_eV_per_atom": -0.508, "structure_is_from": "Alexandria"}, {"formula": "Mg44Ir7", "space_group": "F-43m", "share_of_atoms": 0.215, "formation_energy_eV_per_atom": -0.228, "structure_is_from": "the Materials Project"}, {"formula": "Mg5Ga2", "space_group": "Ibam", "share_of_atoms": 0.103, "formation_energy_eV_per_atom": -0.142, "structure_is_from": "the Materials Project"}], "energy_above_that_mixture_meV_per_atom": 85}, "notes_on_the_results": {"notes": ["No lower state came from starting with parallel or opposed spins."]}, "run_times": {"relaxation_and_ground_state": ["The learned potential PET-MAD, first guess at the structure, which DFT may not use (10 atoms): 10 s on 4 vCPUs (AMD EPYC).", "r²SCAN single point, 7 runs (10 atoms): from 9 s (48 k-points, spin-polarised) to 20 s (180 k-points, spin-polarised, light settings) on 4 vCPUs, summing to 1.8 min.", "r²SCAN single point, 4 runs (20 atoms, spin-polarised, light settings): from 11 s (96 k-points) to 15 s (90 k-points) on 16 vCPUs (AMD EPYC), summing to 51 s.", "r²SCAN relaxation (10 atoms, 224 k-points, 6 steps): 10 s on 16 vCPUs (AMD EPYC).", "r²SCAN single point with band energies (10 atoms, 240 k-points, bands at 215 k-points): 10 s on 16 vCPUs (AMD EPYC).", "r²SCAN single point with density of states (10 atoms, 108 k-points, 864-point k-mesh for the density of states): 9 s on 16 vCPUs (AMD EPYC).", "r²SCAN+SOC single point with density of states (10 atoms, 108 k-points, 864-point k-mesh for the density of states): 18 s on 16 vCPUs (AMD EPYC).", "Together these used 34 vCPU-minutes."]}}